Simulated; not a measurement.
{"formula": "C13H18BrNO", "space_group": "P2_1", "property": "relaxed structure and formation energy", "method": {"name": "r²SCAN+rVV10", "program": "dft", "known_error": "On molecular and organic crystals with hydrogen in our tests, none with a Hubbard U, it put 14 formation energies 0.1 eV per atom below their measured enthalpies, and made volumes 5% too small, on average. Its competing phases and elements may have used any of our builds. Put on one zero, their energies agreed within 0.13 meV per atom in nine of ten, but about one magnetic run in fifty ended in another state."}, "notes": ["The hull is built from a list of measured and predicted phases of these elements, in the same method. Most of those were relaxed by a learned potential and then loosely by DFT, which in a few left the potential's cell as it was.", "The formation energy leaves out zero-point energy, which matters with so much hydrogen.", "The cohesive energy is relative to free atoms, and not to free molecules.", "An organic compound can lie far above the hull and still keep, since its bonds change only over high barriers.", "The groups are judged by their atoms' distances, and leave out bonds to metals.", "A label such as C1 counts that element's sites, in the structure's order.", "The formation energy is relative to graphite, H₂ molecules, O₂ molecules, N₂ molecules and solid Br₂.", "Our list of phases has no other structure of this formula, so none was compared.", "In a crystal of molecules, the gap in r²SCAN+rVV10 was typically 35 to 45% narrower than by G₀W₀ in our tests."], "values": {"formation_energy_eV_per_atom": -0.132, "energy_above_hull_meV_per_atom": 182, "cohesive_energy_eV_per_atom": 4.58, "band_gap_eV": 4.07, "gap_is_direct": false, "least_direct_gap_eV": 4.1, "density_g_per_cm3": 1.55, "volume_Å3_per_atom": 8.96, "magnetic_order": "none", "covalent_groups_of_non_metals_per_formula_unit": {"C13H18BrNO": 1}, "dimensions_of_bonding": 0, "is_polar": true, "nearest_neighbours_Å": {"H–O": 0.99, "C–H": 1.08, "C–C": 1.38, "C–N": 1.47, "C–Br": 1.9}, "neighbours": {"C1": "1 H at 1.10 Å, 1 O at 1.41 Å and 2 C at 1.52 and 1.54 Å", "C2": "1 H at 1.11 Å, 1 N at 1.47 Å and 2 C at 1.51 and 1.54 Å", "C3": "3 C (1 at 1.39, 1 at 1.40 and 1 at 1.51 Å)", "C4": "3 H at 1.09 Å and 1 C at 1.52 Å", "C5, C6, C8 and C9": "1 H at 1.08 to 1.09 Å and 2 C at 1.38 to 1.40 Å (C–C–C 119 to 121°)", "C7 and C10": "2 H at 1.09 to 1.10 Å (108° apart), 1 N at 1.47 Å and 1 C at 1.52 to 1.54 Å (N–C–C 103 to 105°)", "C11": "2 C at 1.38 and 1.39 Å (121° apart) and 1 Br at 1.90 Å", "C12 and C13": "2 H at 1.09 Å (107 to 108° apart) and 2 C at 1.52 to 1.55 Å (C–C–C 104 to 105°)", "H1, H2, H4, H5, H6, H7, H8, H9, H10, H11, H12, H13, H14, H15, H16, H17 and H18": "1 C at 1.08 to 1.11 Å", "H3": "1 O at 0.99 Å, facing 1 N at 1.83 Å (O–H···N 166°)", "O": "1 H at 0.99 Å and 1 C at 1.41 Å", "N": "3 C at 1.47 Å", "Br": "1 C at 1.90 Å"}, "lowest_mixture_of_other_formulas": [{"formula": "CH4", "space_group": "I-43m", "share_of_atoms": 0.441, "formation_energy_eV_per_atom": -0.258, "structure_is_from": "the Materials Project"}, {"formula": "C", "share_of_atoms": 0.294}, {"formula": "NH4Br", "space_group": "P-43m", "share_of_atoms": 0.176, "formation_energy_eV_per_atom": -0.6, "structure_is_from": "the Materials Project"}, {"formula": "H2O", "space_group": "R-3", "share_of_atoms": 0.088, "formation_energy_eV_per_atom": -1.067, "structure_is_from": "the Materials Project"}], "energy_above_that_mixture_meV_per_atom": 182}, "structure": {"cell": {"a": 8.826, "b": 7.134, "c": 9.756, "beta": 97.54}, "sites": [["C", "2a", 0.0221, 0, 0.3596], ["C", "2a", 0.0671, 0.1653, 0.2721], ["C", "2a", 0.0685, 0.7568, 0.8121], ["C", "2a", 0.0889, 0.3677, 0.7242], ["C", "2a", 0.0909, 0.7306, 0.9548], ["C", "2a", 0.1734, 0.8657, 0.7519], ["C", "2a", 0.2164, 0.4521, 0.2697], ["C", "2a", 0.2139, 0.8118, 0.037], ["C", "2a", 0.2967, 0.949, 0.8327], ["C", "2a", 0.301, 0.2241, 0.4315], ["C", "2a", 0.3153, 0.9206, 0.9747], ["C", "2a", 0.3385, 0.5509, 0.3689], ["C", "2a", 0.4084, 0.3923, 0.465], ["H", "2a", 0.0107, 0.6444, 1.0023], ["H", "2a", 0.0499, 0.3294, 0.8221], ["H", "2a", 0.0749, 0.4611, 0.4729], ["H", "2a", 0.0994, 0.2404, 0.6645], ["H", "2a", 0.128, 0.9215, 0.3939], ["H", "2a", 0.137, 0.1031, 0.1978], ["H", "2a", 0.1216, 0.5429, 0.2292], ["H", "2a", 0.1573, 0.8869, 0.6409], ["H", "2a", 0.2009, 0.4339, 0.7477], ["H", "2a", 0.2315, 0.7903, 0.1477], ["H", "2a", 0.2655, 0.3909, 0.1813], ["H", "2a", 0.2747, 0.1501, 0.5235], ["H", "2a", 0.285, 0.6554, 0.4285], ["H", "2a", 0.3517, 0.123, 0.3654], ["H", "2a", 0.3772, 0.0351, 0.7862], ["H", "2a", 0.4145, 0.433, 0.5735], ["H", "2a", 0.4223, 0.6224, 0.3147], ["H", "2a", 0.5241, 0.3569, 0.4458], ["O", "2a", 0.0399, 0.5698, 0.5241], ["N", "2a", 0.1608, 0.3043, 0.3557], ["Br", "2a", 0.4862, 0.0264, 0.0864]], "relaxed_in": "r²SCAN+rVV10", "before_relaxation": {"source": "a measured one from the Crystallography Open Database", "space_group": "P2_1", "cell": {"a": 9.164, "b": 7.317, "c": 10.012, "beta": 99.74}, "sites": [["C", "2a", 0.0195, 0, 0.3572], ["C", "2a", 0.0607, 0.1618, 0.2742], ["C", "2a", 0.0716, 0.7518, 0.8114], ["C", "2a", 0.0855, 0.3665, 0.7273], ["C", "2a", 0.0975, 0.73, 0.9508], ["C", "2a", 0.17, 0.8572, 0.7554], ["C", "2a", 0.2099, 0.4383, 0.2718], ["C", "2a", 0.2178, 0.8089, 0.0337], ["C", "2a", 0.2923, 0.9391, 0.8363], ["C", "2a", 0.2929, 0.2169, 0.4334], ["C", "2a", 0.3136, 0.9135, 0.9739], ["C", "2a", 0.3369, 0.5284, 0.3659], ["C", "2a", 0.3952, 0.3808, 0.4658], ["H", "2a", 0.0318, 0.6597, 0.9904], ["H", "2a", 0.0449, 0.3307, 0.8057], ["H", "2a", 0.063, 0.4746, 0.492], ["H", "2a", 0.0979, 0.2604, 0.674], ["H", "2a", 0.1106, 0.9342, 0.3941], ["H", "2a", 0.1205, 0.1114, 0.2105], ["H", "2a", 0.1328, 0.5262, 0.2395], ["H", "2a", 0.1551, 0.8743, 0.662], ["H", "2a", 0.1797, 0.4242, 0.7555], ["H", "2a", 0.2331, 0.7916, 0.127], ["H", "2a", 0.2441, 0.3835, 0.1944], ["H", "2a", 0.2744, 0.1581, 0.5157], ["H", "2a", 0.3022, 0.6325, 0.4117], ["H", "2a", 0.335, 0.1282, 0.3788], ["H", "2a", 0.358, 0.01, 0.7972], ["H", "2a", 0.3949, 0.4223, 0.5578], ["H", "2a", 0.413, 0.569, 0.3161], ["H", "2a", 0.4957, 0.3485, 0.4568], ["O", "2a", 0.0442, 0.5673, 0.5324], ["N", "2a", 0.1551, 0.2965, 0.357], ["Br", "2a", 0.4803, 0.0202, 0.0852]]}}, "measured": ["Measured at an unlisted temperature: a = 9.164 Å, b = 7.317 Å, c = 10.012 Å and β = 99.74° (Journal of the American Chemical Society, 2009; COD 4104110). The relaxed volume is 8.0% smaller. In the measured cell, the relaxed fractional coordinates put every atom but H within 0.13 Å of its measured place, and every H within 0.36 Å. A measured place of H is often rough, above all where it was found with X-rays, which hardly see H and put it too near the atom that it is bonded to."], "notes_on_the_results": {"notes": ["DFT reaches this structure both by itself and after a learned potential has taken the relaxation's first steps. No distortion of lower symmetry was looked for, except any that an order of spins or orbitals brings, so the crystal may be unstable against one.", "Its volume ends 8% smaller than in the measured structure from which it began. The calculation leaves out thermal and zero-point expansion.", "The strongest bonds, judged by their lengths, form separate C₁₃H₁₈ONBr groups, and the shortest contact between those is H–N at 1.83 Å. Between atoms other than H it is O–N at 2.81 Å.", "No moments survive from a start with parallel spins.", "The band gap is indirect, from Γ to the zone-boundary point k = (0, 0, 0.5). The least direct gap lies at Γ. Here k is in the reciprocal axes of the conventional cell."]}, "run_times": {"relaxation_and_ground_state": ["The learned potential PET-MAD, first guess at the structure, which DFT may not use (68 atoms): 54 s on 4 vCPUs (AMD EPYC).", "r²SCAN+rVV10 single point, 2 runs (68 atoms, 18 k-points, spin-polarised): 16 to 27 s each on 16 vCPUs.", "r²SCAN+rVV10 relaxation, 3 runs (68 atoms): from 27 s (12 k-points, 10 steps) to 48 s (18 k-points, 13 steps) on 16 vCPUs (AMD EPYC), summing to 1.7 min.", "r²SCAN+rVV10 single point with band energies, 2 runs (68 atoms, 18 k-points): 28 s (bands at 38 k-points) and 90 s (bands at 69 k-points) on 16 vCPUs.", "Together these used 74 vCPU-minutes."]}}